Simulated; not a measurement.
{"series": "Ions by the loss of O from MoO2Iₙ, in the gas", "what_changes": "the number of I ligands, n", "about": "These values are gathered from the members' own records, and the series may have further members that aren't given here. A pair of members is compared in the methods that have both. The methods disagree on it if two put it in opposite orders, each by more than any stated margin, and it's otherwise too close to tell if one is within that margin. Signs are counted likewise. A percentage is null where the mean size is within the margin. Agreement between methods doesn't show that they're right.", "quantities": [{"quantity": "the threshold at 0 K of dissociative attachment, with the electron on what is lost, in eV", "methods_and_checks": ["A threshold is the least energy that an electron has to bring for the parts at rest, with no barrier or resonance calculated, and a negative one means that the step gives out energy. Single points in PySCF, in a triple-zeta basis with diffuse functions (quadruple zeta for CCSD(T)), on ωB97X-D3(BJ) structures, with a shared spin–orbit shift and, unless the value is vertical, zero-point energy. A member may never have been made. Each ion has the lowest form that any start reached. Other isomers weren't searched for, and may lie lower. Thresholds of attachment aren't checked against measurements."], "members": [{"member": "e⁻ + MoO2 → MoO + O⁻", "note": "CCSD(T) is unsure, since its triples move it by 0.61 eV for this value.", "ωB97M-V": 4.78, "PBE0-D3(BJ)": 4.79, "r²SCAN-D4": 5.06, "B2GP-PLYP-D3(BJ)": 5.27, "CCSD(T)": 5.08}, {"member": "e⁻ + MoO2I → MoOI + O⁻", "note": "ωB97M-V is 0.39 eV from CCSD(T) for this value, so the main value is unsure. CCSD(T) is unsure, since its triples move it by 0.62 eV for this value.", "ωB97M-V": 4.56, "PBE0-D3(BJ)": 4.65, "r²SCAN-D4": 4.98, "B2GP-PLYP-D3(BJ)": 5.15, "CCSD(T)": 4.95}, {"member": "e⁻ + MoO2I2 → MoOI2 + O⁻", "note": "ωB97M-V is 0.53 eV from CCSD(T) for this value, so the main value is unsure. CCSD(T) is unsure, since its triples move it by 0.70 eV for this value.", "ωB97M-V": 4.2, "PBE0-D3(BJ)": 4.43, "r²SCAN-D4": 4.85, "B2GP-PLYP-D3(BJ)": 5.05, "CCSD(T)": 4.73}], "agreement": {"margin": 0.05, "all methods": {"on_each_member's_sign": {"agree": 3, "disagree": 0}, "on_each_pair's_order": {"agree": 3, "disagree": 0}}, "PBE0-D3(BJ) against ωB97M-V": {"on_each_member's_sign": {"agree": 3, "disagree": 0}, "on_each_pair's_order": {"agree": 3, "disagree": 0}, "mean_difference": 0.11, "mean_absolute_difference_as_percent_of_the_mean_size": 2.4, "mean_absolute_difference_in_changes_between_members_as_percent_of_their_mean_size": 37.9}, "r²SCAN-D4 against ωB97M-V": {"on_each_member's_sign": {"agree": 3, "disagree": 0}, "on_each_pair's_order": {"agree": 3, "disagree": 0}, "mean_difference": 0.45, "mean_absolute_difference_as_percent_of_the_mean_size": 10.0, "mean_absolute_difference_in_changes_between_members_as_percent_of_their_mean_size": 63.8}, "B2GP-PLYP-D3(BJ) against ωB97M-V": {"on_each_member's_sign": {"agree": 3, "disagree": 0}, "on_each_pair's_order": {"agree": 3, "disagree": 0}, "mean_difference": 0.643, "mean_absolute_difference_as_percent_of_the_mean_size": 14.3, "mean_absolute_difference_in_changes_between_members_as_percent_of_their_mean_size": 62.1}, "CCSD(T) against ωB97M-V": {"on_each_member's_sign": {"agree": 3, "disagree": 0}, "on_each_pair's_order": {"agree": 3, "disagree": 0}, "mean_difference": 0.407, "mean_absolute_difference_as_percent_of_the_mean_size": 9.0, "mean_absolute_difference_in_changes_between_members_as_percent_of_their_mean_size": 39.7}}}, {"quantity": "the threshold at 0 K of dissociative ionisation, in eV", "methods_and_checks": ["A threshold is the least energy that an electron has to bring for the parts at rest, with no barrier or resonance calculated, and a negative one means that the step gives out energy. Single points in PySCF, in a triple-zeta basis with diffuse functions (quadruple zeta for CCSD(T)), on ωB97X-D3(BJ) structures, with a shared spin–orbit shift and, unless the value is vertical, zero-point energy. A member may never have been made. Each ion has the lowest form that any start reached. Other isomers weren't searched for, and may lie lower. The check that follows covers only the members that are marked as within it. On 16 measured thresholds of dissociative ionisation (of halomethanes, three hydrides and three carbonyls), ωB97M-V is off by a mean of 0.25 eV (2.1%), which passes the limit of 3% that was set beforehand, as do its trends."], "members": [{"member": "e⁻ + MoO2 → MoO⁺ + O + 2 e⁻", "note": "The methods disagree on the spin of MoO⁺: the doublet is lower in ωB97M-V, by up to 0.10 eV. The relaxed MoO⁺ is taken as the quartet in every method. CCSD(T) is unsure, since its triples move it by 0.70 eV for this value.", "ωB97M-V": 13.79, "PBE0-D3(BJ)": 13.79, "r²SCAN-D4": 14.23, "B2GP-PLYP-D3(BJ)": 14.04, "CCSD(T)": 13.89}, {"member": "e⁻ + MoO2I2 → MoOI2⁺ + O + 2 e⁻", "ωB97M-V": 14.52, "PBE0-D3(BJ)": 14.4, "r²SCAN-D4": 14.72, "B2GP-PLYP-D3(BJ)": 14.7, "CCSD(T)": 14.66}], "agreement": {"margin": 0.05, "all methods": {"on_each_member's_sign": {"agree": 2, "disagree": 0}, "on_each_pair's_order": {"agree": 1, "disagree": 0}}, "PBE0-D3(BJ) against ωB97M-V": {"on_each_member's_sign": {"agree": 2, "disagree": 0}, "on_each_pair's_order": {"agree": 1, "disagree": 0}, "mean_difference": -0.06, "mean_absolute_difference_as_percent_of_the_mean_size": 0.4, "mean_absolute_difference_in_changes_between_members_as_percent_of_their_mean_size": 16.4}, "r²SCAN-D4 against ωB97M-V": {"on_each_member's_sign": {"agree": 2, "disagree": 0}, "on_each_pair's_order": {"agree": 1, "disagree": 0}, "mean_difference": 0.32, "mean_absolute_difference_as_percent_of_the_mean_size": 2.3, "mean_absolute_difference_in_changes_between_members_as_percent_of_their_mean_size": 32.9}, "B2GP-PLYP-D3(BJ) against ωB97M-V": {"on_each_member's_sign": {"agree": 2, "disagree": 0}, "on_each_pair's_order": {"agree": 1, "disagree": 0}, "mean_difference": 0.215, "mean_absolute_difference_as_percent_of_the_mean_size": 1.5, "mean_absolute_difference_in_changes_between_members_as_percent_of_their_mean_size": 9.6}, "CCSD(T) against ωB97M-V": {"on_each_member's_sign": {"agree": 2, "disagree": 0}, "on_each_pair's_order": {"agree": 1, "disagree": 0}, "mean_difference": 0.12, "mean_absolute_difference_as_percent_of_the_mean_size": 0.8, "mean_absolute_difference_in_changes_between_members_as_percent_of_their_mean_size": 5.5}}}, {"quantity": "the threshold at 0 K of dissociative attachment, with the electron on what remains, in eV", "methods_and_checks": ["A threshold is the least energy that an electron has to bring for the parts at rest, with no barrier or resonance calculated, and a negative one means that the step gives out energy. Single points in PySCF, in a triple-zeta basis with diffuse functions (quadruple zeta for CCSD(T)), on ωB97X-D3(BJ) structures, with a shared spin–orbit shift and, unless the value is vertical, zero-point energy. A member may never have been made. Each ion has the lowest form that any start reached. Other isomers weren't searched for, and may lie lower. Thresholds of attachment aren't checked against measurements."], "members": [{"member": "e⁻ + MoO2 → MoO⁻ + O", "note": "The methods disagree on the spin of MoO⁻: the sextet is lower in PBE0-D3(BJ) and r²SCAN-D4, by up to 0.23 eV. The relaxed MoO⁻ is taken as the quartet in every method.", "ωB97M-V": 5.07, "PBE0-D3(BJ)": 5.24, "r²SCAN-D4": 5.67, "B2GP-PLYP-D3(BJ)": 5.59, "CCSD(T)": 5.24}, {"member": "e⁻ + MoO2I2 → MoOI2⁻ + O", "note": "ωB97M-V is 0.58 eV from CCSD(T) for this value, so the main value is unsure. CCSD(T) is unsure, since its triples move it by 0.88 eV for this value.", "ωB97M-V": 3.18, "PBE0-D3(BJ)": 3.61, "r²SCAN-D4": 4.24, "B2GP-PLYP-D3(BJ)": 4.17, "CCSD(T)": 3.76}], "agreement": {"margin": 0.05, "all methods": {"on_each_member's_sign": {"agree": 2, "disagree": 0}, "on_each_pair's_order": {"agree": 1, "disagree": 0}}, "PBE0-D3(BJ) against ωB97M-V": {"on_each_member's_sign": {"agree": 2, "disagree": 0}, "on_each_pair's_order": {"agree": 1, "disagree": 0}, "mean_difference": 0.3, "mean_absolute_difference_as_percent_of_the_mean_size": 7.3, "mean_absolute_difference_in_changes_between_members_as_percent_of_their_mean_size": 13.8}, "r²SCAN-D4 against ωB97M-V": {"on_each_member's_sign": {"agree": 2, "disagree": 0}, "on_each_pair's_order": {"agree": 1, "disagree": 0}, "mean_difference": 0.83, "mean_absolute_difference_as_percent_of_the_mean_size": 20.1, "mean_absolute_difference_in_changes_between_members_as_percent_of_their_mean_size": 24.3}, "B2GP-PLYP-D3(BJ) against ωB97M-V": {"on_each_member's_sign": {"agree": 2, "disagree": 0}, "on_each_pair's_order": {"agree": 1, "disagree": 0}, "mean_difference": 0.755, "mean_absolute_difference_as_percent_of_the_mean_size": 18.3, "mean_absolute_difference_in_changes_between_members_as_percent_of_their_mean_size": 24.9}, "CCSD(T) against ωB97M-V": {"on_each_member's_sign": {"agree": 2, "disagree": 0}, "on_each_pair's_order": {"agree": 1, "disagree": 0}, "mean_difference": 0.375, "mean_absolute_difference_as_percent_of_the_mean_size": 9.1, "mean_absolute_difference_in_changes_between_members_as_percent_of_their_mean_size": 21.7}}}]}